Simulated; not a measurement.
{"formula": "FeCo2Ni3", "space_group": "P2_1/m", "property": "Bader charges", "method": {"name": "r²SCAN, with Bader's analysis of the density", "program": "our DFT code", "known_error": "In our tests on over 100 crystals, our DFT code's and VASP's mean charges of an element differed by 0.01 e in the median, and by about 0.3 e at most, in perchlorates, where our DFT code's match a calculation with all the electrons."}, "notes": ["A Bader charge is not an oxidation state: in a salt it's usually smaller, and in an alloy it also counts how the atoms share the space.", "Our own script averages the atoms' charges, and gives any maximum of the density on a bond between two like atoms of a non-metal or metalloid to those atoms.", "Electrons between the atoms, as in an electride, count as an atom's unless the density has a maximum there.", "The remaining notes are on the crystal's structure and ground state.", "r²SCAN puts the magnetic metals Cr, Fe and Co too low in energy beside many of their compounds, so one that has been made can seem unstable, most of all where that element is among its competing phases.", "r²SCAN can give a metal moments that are too large, or that the real one lacks, and can choose the wrong order."], "structure": {"cell": {"a": 7.083, "b": 2.468, "c": 7.43, "beta": 90.92}, "sites": [["Fe", "2e", 0.1256, 0.25, 0.2484], ["Co", "2e", 0.1333, 0.25, 0.9176], ["Co", "2e", 0.6217, 0.25, 0.5826], ["Ni", "2e", 0.1284, 0.25, 0.5825], ["Ni", "2e", 0.6252, 0.25, 0.2506], ["Ni", "2e", 0.6231, 0.25, 0.9156]], "relaxed_in": "r²SCAN", "starting_structure": "a calculated one from the Alexandria database"}, "values": {"mean_charges_e": {"Fe": 0.32, "Co": 0.03, "Ni": -0.13}, "mean_basin_volumes_Å3": {"Fe": 10.5, "Co": 10.8, "Ni": 10.9}}, "ground_state": {"method": "r²SCAN", "program": "our DFT code", "energy_above_hull_meV_per_atom": 84, "magnetic_order": "ferromagnetic"}, "run_times": {"this_property": ["Our DFT code, r²SCAN single point with Bader charges (12 atoms, 700 k-points, spin-polarised): 94 s on 16 vCPUs (AMD EPYC)."]}}